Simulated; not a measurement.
{"material": "amorphous Si₆₆B₃₄ oxide", "nominal_atomic_percent": {"B": 12.01, "O": 64.66, "Si": 23.32}, "how_its_cells_were_made": "The learned potential PET-MAD-S 1.6 cooled 6 melts of about 100 atoms (starting temperature 4200 to 4500 K) at 120 K/ps, with its pressure corrected to DFT's, to 45% of their starting temperature, and then to 300 K in a few ps. VASP, in r²SCAN+rVV10 without spin, then relaxed each glass's atoms and volume at 0 K. Springs kept the hot anions from pairing. So fast a quench leaves more disorder than a real glass has, and the composition may really crystallise or unmix.", "caution": "Some of these results are doubtful; see the notes after them.", "cell": "Number 6 of 6. One cell's values scatter about the glass's.", "atoms_in_the_cell": {"B": 12, "O": 64, "Si": 23}, "structure": {"method": "A learned potential's quench, last relaxed in r²SCAN+rVV10 by our DFT code.", "cubic_cell_side_angstrom": 11.183, "positions_angstrom": {"B": [[9.04, 3.35, 10.83], [7.51, 10.78, 5.8], [4.89, 2.97, 10.23], [0.57, 8.74, 1.16], [4.89, 1.0, 8.59], [3.46, 7.94, 11.05], [9.59, 7.7, 0.57], [0.14, 10.33, 8.21], [2.23, 10.05, 10.93], [1.98, 5.98, 11.18], [7.57, 8.31, 1.65], [10.32, 1.66, 0.66]], "O": [[11.07, 3.21, 7.08], [2.18, 5.81, 3.17], [8.77, 3.18, 5.85], [4.44, 2.04, 9.34], [0.55, 6.56, 8.95], [9.76, 6.39, 0.85], [6.77, 10.3, 6.84], [4.92, 7.17, 6.35], [9.07, 2.16, 0.3], [6.46, 3.1, 4.46], [10.78, 1.76, 1.95], [5.76, 0.08, 9.1], [4.69, 7.36, 11.01], [3.28, 9.21, 10.62], [3.98, 1.67, 4.78], [10.96, 3.03, 4.41], [10.63, 8.56, 0.39], [8.19, 8.92, 2.7], [9.28, 7.49, 9.09], [2.14, 11.18, 10.16], [3.23, 3.61, 2.34], [6.55, 5.54, 0.52], [1.95, 4.65, 7.69], [8.28, 8.14, 0.5], [4.38, 4.81, 4.36], [3.8, 1.05, 2.24], [1.41, 9.76, 0.8], [1.03, 5.34, 0.72], [4.62, 10.32, 4.1], [2.89, 7.16, 7.98], [2.2, 2.17, 0.44], [0.11, 0.25, 7.69], [4.48, 5.95, 2.02], [11.09, 1.13, 10.86], [7.01, 6.18, 9.26], [7.91, 3.81, 10.25], [6.55, 5.3, 5.78], [8.31, 9.91, 5.1], [7.48, 0.92, 5.45], [0.17, 9.16, 8.78], [3.07, 9.03, 6.06], [9.4, 7.53, 4.51], [7.55, 7.35, 7.06], [4.75, 2.77, 0.39], [0.68, 7.99, 2.3], [4.47, 0.89, 7.29], [2.37, 7.24, 0.36], [10.34, 5.31, 5.63], [4.81, 3.4, 6.51], [2.31, 10.83, 4.13], [2.34, 2.33, 6.67], [6.3, 7.85, 1.79], [4.7, 9.11, 8.07], [10.25, 4.29, 2.26], [1.42, 2.44, 9.15], [10.19, 4.11, 10.81], [8.68, 2.32, 3.39], [6.81, 7.73, 4.63], [2.55, 5.43, 10.06], [10.56, 7.66, 6.83], [0.81, 7.22, 4.77], [5.44, 4.11, 9.74], [2.97, 8.24, 3.58], [7.08, 8.92, 9.08]], "Si": [[5.54, 4.15, 5.27], [7.71, 7.49, 8.67], [6.75, 4.92, 10.23], [10.56, 6.89, 5.41], [10.64, 5.05, 0.88], [3.5, 2.38, 1.35], [1.42, 1.44, 10.41], [1.38, 3.11, 7.68], [3.89, 2.07, 6.34], [3.69, 0.48, 3.75], [3.88, 8.12, 7.13], [10.17, 2.84, 3.0], [3.58, 5.04, 2.98], [1.65, 7.31, 3.41], [10.72, 7.68, 8.41], [7.85, 2.34, 4.79], [5.51, 6.67, 1.04], [3.23, 9.51, 4.52], [10.3, 3.69, 5.75], [6.46, 6.89, 5.96], [2.03, 5.94, 8.62], [6.09, 9.91, 8.25], [8.17, 8.54, 4.27]]}}, "density": {"method": "The volume that VASP's r²SCAN+rVV10 gave after the learned potential's quench.", "known_error": "It was 4% from the measured density (root mean square) in 45 oxide glasses and dense films.", "g_per_cm3": 2.14}, "thermal_conductivity": {"method": "Calculated by the harmonic theory of Allen and Feldman, in r²SCAN+rVV10 without spin, by our plane-wave PAW DFT code. That relaxed the cell's atoms again at its volume, to 0.003 eV/Å, and found its force constants by perturbation theory, at 500 eV and Γ. They were interpolated to 4×4×4 wavevectors, with the long-ranged forces of the Born charges. A mode's diffusivity sums its couplings to the others by the heat flux, and we gave that sum's delta function a Gaussian's standard deviation of 1.7 meV, which is four spacings of the lower half of the modes. The modes have Bose–Einstein statistics, and the structure is frozen at every temperature. Anharmonicity, the long free paths of sound waves, any electrons' heat and a film's interfaces are left out.", "known_error": "It usually reads low, and it failed its check on films. For about 55 bulk oxide glasses at room temperature, it gave a median 0.8 of the measured value, and 0.65 to 1.1 for eight in ten. About a quarter of those were measured as diffusivities, which we multiplied by our own heat capacities. For 19 oxide and nitride films the median was 0.8 too, but that range was 0.5 to 1.6, and it predicted the changes between one laboratory's films no better than assuming none. In–Zn and In–Ga–Zn oxides read 0.45 to 0.75, and no oxide of Hf or Zr could be checked. Other temperatures are nearly unchecked, and the cold values can be much lower still, as Si₃N₄'s was at 100 K.", "at_300_k_w_per_m_k": 0.85, "along_x_y_and_z_at_300_k_w_per_m_k": [0.81, 0.938, 0.801], "by_temperature_w_per_m_k": {"100 K": 0.43, "150 K": 0.589, "200 K": 0.702, "250 K": 0.786, "300 K": 0.85, "400 K": 0.94, "500 K": 0.999, "600 K": 1.04}}, "dielectric_response": {"method": "Perturbation theory in r²SCAN+rVV10 by our DFT code, on a shifted 2×2×2 mesh, with the ions' part from the harmonic modes at Γ. One soft mode can dominate that part in a cell.", "known_error": "These weren't themselves checked against measurements. In 356 oxide cells both constants were a median 2% above those of a method in VASP, whose static constant erred by about 25% against measured oxides. That one was 1.6 to 1.8 times too high for five of nine films with much La or Zr, and only 0.4 to 0.6 of the four highest measured constants, those of Nb₂O₅, SrTa₂O₆, LaLuO₃ and a bismuth borate.", "electronic_dielectric_constant": 2.16, "static_dielectric_constant": 3.74, "mean_born_charges_e": {"B": 2.19, "O": -1.58, "Si": 3.26}}, "notes_on_the_results": {"caution": ["In this cell, as last relaxed in r²SCAN+rVV10 by our DFT code, boron has only two neighbours within 2 Å at 1 of 12 sites. The learned potential's fast quench often leaves such atoms, which a real glass needn't have. In r²SCAN+rVV10, cells with them typically have a harmonic mode at 1,800 to 2,100 cm⁻¹, which cells without them lack."]}, "run_times": ["r²SCAN+rVV10 relaxation, perturbation theory with a field and Allen–Feldman sums in our DFT code (99 atoms): 368 s on 16 vCPUs (AMD EPYC)."]}